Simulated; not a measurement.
{"series": "the passivants of one bond (at Si2–Si7, one of the stack's own Si–Si bonds) in a stack of SiO₂ on relaxed Si₀.₅Ge₀.₅(001), by the passivant", "what_changes": "the passivant", "about": "These values are gathered from the members' own records, and the series may have further members that aren't given here. A pair of members is compared in the methods that have both. The methods disagree on it if two put it in opposite orders, each by more than any stated margin, and it's otherwise too close to tell if one is within that margin. Signs are counted likewise. A percentage is null where the mean size is within the margin. Agreement between methods doesn't show that they're right.", "quantities": [{"quantity": "the binding energy against the free atoms or radicals, in eV, with the Fermi level at mid-gap in Si₀.₅Ge₀.₅", "methods_and_checks": ["Plane-wave PAW DFT, with waves that fade out about a cutoff of 510 eV and end at 561, the one k-point (¼, ¼, ¼) and 0.01 eV of Gaussian smearing. The meta-GGA r²SCAN and the screened hybrid HSE06 each relaxed all the atoms, at a fixed lattice. The learned potential PET-MAD proposed the forms. Each defect is in its lowest held charge, and a group such as OH is whole unless a note says otherwise. A layer's band edges are calculated apart, in the same functional on a k-mesh, and lined up by the potential at its inner atoms. They are the bulk material's, and lack a thin layer's confinement, though a monolayer's are those of the lone sheet. A crystal's have r²SCAN's shift from spin–orbit coupling, which nothing else has, and a glass's lie in the tails of its bands. Against 10 measured activation energies of H₂'s reaction with dangling bonds and of the H's loss, with zero-point terms, HSE06 was 0.35 eV off on average (16% of their size). That missed our marks, but beat predicting no change between like cases. The others' mean misses were: HISS 0.36 eV (17%), r²SCAN 0.39 eV (18%). At the Si and Ge of a channel, its barriers counted from H₂ in the gas were on average 0.33 eV too low (21%), and its energies to free an H atom 0.48 eV too high (18%). Some of the measured barriers count from H₂ dissolved in the oxide, which could move that first error by 0.1 eV (6%) either way. Those are all in Si, SiGe, SiC or SiO₂, and no other material's, passivant's or step's energy was checked. r²SCAN's anharmonic X–H stretches were on average 2.6% from 12 measured ones, some of them on free surfaces. That failed our check, as it did no better between like cases than predicting no change. Against 10 measured levels of dangling bonds at Si and SiC under SiO₂, HSE06 was 0.58 eV off on average (28% of the gap). That failed our check, as it did no better between like cases than predicting no change. On Si its +1/0 levels were on average 0.31 eV too low (28%), and its 0/−1 levels 0.13 eV too high (12%). On SiC those of a C adatom over a second-layer C, which may not be the measured centre, were 2.01 eV too high (62%). Against 46 measured levels of main-group defects in bulk crystals, placed in the middle of such stacks' channels, HSE06 gave a value for 43, and was 0.13 eV off on average (7% of the gap). That missed our marks, but beat predicting no change between like cases. Against 24 measured levels of transition metals placed likewise, HSE06 was 0.18 eV off on average (13% of the gap). That passed our check. Against 9 measured levels in insulators, which are less surely assigned, HSE06 gave a value for 7, and was 0.54 eV off on average (8% of the insulator's calculated gap), mostly too low. That missed our marks, but beat predicting no change between like cases. Against 36 measured valence offsets at insulators, HSE06 was 0.73 eV off on average (36% of their size), mostly too low. That missed our marks, but beat predicting no change between like cases. HSE06's isotropic hyperfine couplings were a median of 22% from 9 measured ones. That missed our marks, but beat predicting no change between like cases. For SiO₂ on relaxed Si₀.₅Ge₀.₅(001), the HSE06 barrier for electrons from Si₀.₅Ge₀.₅ into amorphous SiO₂, as a mean over its interfaces, is 0.82 eV (27%) under one laboratory's measurement. "], "members": [{"member": "2 F", "HSE06": 9.07, "HISS": 9.36, "r²SCAN": 9.62}, {"member": "2 H", "note": "In HSE06's charge +2 the passivant has left the defect's own atoms, and bonds to O168 and O180.", "HSE06": 4.54, "HISS": 4.7, "r²SCAN": 4.76}, {"member": "F", "note": "At mid-gap HSE06 has the charge 0 when bare, and −1 with the passivant. In HSE06's charge −1 the passivant has left the defect's own atoms, and bonds to Si12.", "HSE06": 3.64, "HISS": 3.69, "r²SCAN": 3.99}, {"member": "H", "note": "At mid-gap HSE06 has the charge 0 when bare, and +1 with the passivant. In HSE06's charge −1 the passivant has left the defect's own atoms, and bonds to Si12.", "HSE06": 1.24, "HISS": 1.3, "r²SCAN": 1.34}], "agreement": {"margin": 0.05, "all methods": {"on_each_member's_sign": {"agree": 4, "disagree": 0}, "on_each_pair's_order": {"agree": 6, "disagree": 0}}, "HISS against HSE06": {"on_each_member's_sign": {"agree": 4, "disagree": 0}, "on_each_pair's_order": {"agree": 6, "disagree": 0}, "mean_difference": 0.14, "mean_absolute_difference_as_percent_of_the_mean_size": 3.0, "mean_absolute_difference_in_changes_between_members_as_percent_of_their_mean_size": 3.4}, "r²SCAN against HSE06": {"on_each_member's_sign": {"agree": 4, "disagree": 0}, "on_each_pair's_order": {"agree": 6, "disagree": 0}, "mean_difference": 0.305, "mean_absolute_difference_as_percent_of_the_mean_size": 6.6, "mean_absolute_difference_in_changes_between_members_as_percent_of_their_mean_size": 6.1}}}, {"quantity": "the energy that passivation takes up, in eV, with atoms exchanged with their elements and the Fermi level at mid-gap in Si₀.₅Ge₀.₅", "methods_and_checks": ["Plane-wave PAW DFT, with waves that fade out about a cutoff of 510 eV and end at 561, the one k-point (¼, ¼, ¼) and 0.01 eV of Gaussian smearing. The meta-GGA r²SCAN and the screened hybrid HSE06 each relaxed all the atoms, at a fixed lattice. The learned potential PET-MAD proposed the forms. Each defect is in its lowest held charge, and a group such as OH is whole unless a note says otherwise. A layer's band edges are calculated apart, in the same functional on a k-mesh, and lined up by the potential at its inner atoms. They are the bulk material's, and lack a thin layer's confinement, though a monolayer's are those of the lone sheet. A crystal's have r²SCAN's shift from spin–orbit coupling, which nothing else has, and a glass's lie in the tails of its bands. Against 10 measured activation energies of H₂'s reaction with dangling bonds and of the H's loss, with zero-point terms, HSE06 was 0.35 eV off on average (16% of their size). That missed our marks, but beat predicting no change between like cases. The others' mean misses were: HISS 0.36 eV (17%), r²SCAN 0.39 eV (18%). At the Si and Ge of a channel, its barriers counted from H₂ in the gas were on average 0.33 eV too low (21%), and its energies to free an H atom 0.48 eV too high (18%). Some of the measured barriers count from H₂ dissolved in the oxide, which could move that first error by 0.1 eV (6%) either way. Those are all in Si, SiGe, SiC or SiO₂, and no other material's, passivant's or step's energy was checked. r²SCAN's anharmonic X–H stretches were on average 2.6% from 12 measured ones, some of them on free surfaces. That failed our check, as it did no better between like cases than predicting no change. Against 10 measured levels of dangling bonds at Si and SiC under SiO₂, HSE06 was 0.58 eV off on average (28% of the gap). That failed our check, as it did no better between like cases than predicting no change. On Si its +1/0 levels were on average 0.31 eV too low (28%), and its 0/−1 levels 0.13 eV too high (12%). On SiC those of a C adatom over a second-layer C, which may not be the measured centre, were 2.01 eV too high (62%). Against 46 measured levels of main-group defects in bulk crystals, placed in the middle of such stacks' channels, HSE06 gave a value for 43, and was 0.13 eV off on average (7% of the gap). That missed our marks, but beat predicting no change between like cases. Against 24 measured levels of transition metals placed likewise, HSE06 was 0.18 eV off on average (13% of the gap). That passed our check. Against 9 measured levels in insulators, which are less surely assigned, HSE06 gave a value for 7, and was 0.54 eV off on average (8% of the insulator's calculated gap), mostly too low. That missed our marks, but beat predicting no change between like cases. Against 36 measured valence offsets at insulators, HSE06 was 0.73 eV off on average (36% of their size), mostly too low. That missed our marks, but beat predicting no change between like cases. HSE06's isotropic hyperfine couplings were a median of 22% from 9 measured ones. That missed our marks, but beat predicting no change between like cases. For SiO₂ on relaxed Si₀.₅Ge₀.₅(001), the HSE06 barrier for electrons from Si₀.₅Ge₀.₅ into amorphous SiO₂, as a mean over its interfaces, is 0.82 eV (27%) under one laboratory's measurement. "], "members": [{"member": "2 F", "HSE06": -7.52, "HISS": -8.07, "r²SCAN": -7.91}, {"member": "2 H", "note": "In HSE06's charge +2 the passivant has left the defect's own atoms, and bonds to O168 and O180.", "HSE06": -0.01, "HISS": -0.18, "r²SCAN": -0.09}, {"member": "F", "note": "At mid-gap HSE06 has the charge 0 when bare, and −1 with the passivant. In HSE06's charge −1 the passivant has left the defect's own atoms, and bonds to Si12.", "HSE06": -2.86, "HISS": -3.04, "r²SCAN": -3.13}, {"member": "H", "note": "At mid-gap HSE06 has the charge 0 when bare, and +1 with the passivant. In HSE06's charge −1 the passivant has left the defect's own atoms, and bonds to Si12.", "HSE06": 1.03, "HISS": 0.96, "r²SCAN": 0.99}], "agreement": {"margin": 0.05, "all methods": {"on_each_member's_sign": {"agree": 3, "disagree": 0, "too_close_to_tell": 1}, "on_each_pair's_order": {"agree": 6, "disagree": 0}}, "HISS against HSE06": {"on_each_member's_sign": {"agree": 3, "disagree": 0, "too_close_to_tell": 1}, "on_each_pair's_order": {"agree": 6, "disagree": 0}, "mean_difference": -0.243, "mean_absolute_difference_as_percent_of_the_mean_size": 8.5, "mean_absolute_difference_in_changes_between_members_as_percent_of_their_mean_size": 5.1}, "r²SCAN against HSE06": {"on_each_member's_sign": {"agree": 3, "disagree": 0, "too_close_to_tell": 1}, "on_each_pair's_order": {"agree": 6, "disagree": 0}, "mean_difference": -0.195, "mean_absolute_difference_as_percent_of_the_mean_size": 6.8, "mean_absolute_difference_in_changes_between_members_as_percent_of_their_mean_size": 4.4}}}, {"quantity": "the level +2/0 with the passivant, in eV over the valence edge of Si₀.₅Ge₀.₅", "methods_and_checks": ["Plane-wave PAW DFT, with waves that fade out about a cutoff of 510 eV and end at 561, the one k-point (¼, ¼, ¼) and 0.01 eV of Gaussian smearing. The meta-GGA r²SCAN and the screened hybrid HSE06 each relaxed all the atoms, at a fixed lattice. The learned potential PET-MAD proposed the forms. Each defect is in its lowest held charge, and a group such as OH is whole unless a note says otherwise. A layer's band edges are calculated apart, in the same functional on a k-mesh, and lined up by the potential at its inner atoms. They are the bulk material's, and lack a thin layer's confinement, though a monolayer's are those of the lone sheet. A crystal's have r²SCAN's shift from spin–orbit coupling, which nothing else has, and a glass's lie in the tails of its bands. Against 10 measured activation energies of H₂'s reaction with dangling bonds and of the H's loss, with zero-point terms, HSE06 was 0.35 eV off on average (16% of their size). That missed our marks, but beat predicting no change between like cases. The others' mean misses were: HISS 0.36 eV (17%), r²SCAN 0.39 eV (18%). At the Si and Ge of a channel, its barriers counted from H₂ in the gas were on average 0.33 eV too low (21%), and its energies to free an H atom 0.48 eV too high (18%). Some of the measured barriers count from H₂ dissolved in the oxide, which could move that first error by 0.1 eV (6%) either way. Those are all in Si, SiGe, SiC or SiO₂, and no other material's, passivant's or step's energy was checked. r²SCAN's anharmonic X–H stretches were on average 2.6% from 12 measured ones, some of them on free surfaces. That failed our check, as it did no better between like cases than predicting no change. Against 10 measured levels of dangling bonds at Si and SiC under SiO₂, HSE06 was 0.58 eV off on average (28% of the gap). That failed our check, as it did no better between like cases than predicting no change. On Si its +1/0 levels were on average 0.31 eV too low (28%), and its 0/−1 levels 0.13 eV too high (12%). On SiC those of a C adatom over a second-layer C, which may not be the measured centre, were 2.01 eV too high (62%). Against 46 measured levels of main-group defects in bulk crystals, placed in the middle of such stacks' channels, HSE06 gave a value for 43, and was 0.13 eV off on average (7% of the gap). That missed our marks, but beat predicting no change between like cases. Against 24 measured levels of transition metals placed likewise, HSE06 was 0.18 eV off on average (13% of the gap). That passed our check. Against 9 measured levels in insulators, which are less surely assigned, HSE06 gave a value for 7, and was 0.54 eV off on average (8% of the insulator's calculated gap), mostly too low. That missed our marks, but beat predicting no change between like cases. Against 36 measured valence offsets at insulators, HSE06 was 0.73 eV off on average (36% of their size), mostly too low. That missed our marks, but beat predicting no change between like cases. HSE06's isotropic hyperfine couplings were a median of 22% from 9 measured ones. That missed our marks, but beat predicting no change between like cases. For SiO₂ on relaxed Si₀.₅Ge₀.₅(001), the HSE06 barrier for electrons from Si₀.₅Ge₀.₅ into amorphous SiO₂, as a mean over its interfaces, is 0.82 eV (27%) under one laboratory's measurement. "], "members": [{"member": "2 F", "HSE06": -0.74, "HISS": -0.69, "TASK": -0.9, "r²SCAN": -0.86}, {"member": "2 H", "note": "In HSE06's charge +2 the passivant has left the defect's own atoms, and bonds to O168 and O180.", "HSE06": -1.23, "HISS": -1.22, "TASK": -1.9, "r²SCAN": -1.54}], "agreement": {"margin": 0.05, "HISS against HSE06": {"on_each_member's_sign": {"agree": 2, "disagree": 0}, "on_each_pair's_order": {"agree": 1, "disagree": 0}, "mean_difference": 0.03, "mean_absolute_difference_as_percent_of_the_mean_size": 3.0, "mean_absolute_difference_in_changes_between_members_as_percent_of_their_mean_size": 8.2}, "TASK against HSE06": {"on_each_member's_sign": {"agree": 2, "disagree": 0}, "on_each_pair's_order": {"agree": 1, "disagree": 0}, "mean_difference": -0.415, "mean_absolute_difference_as_percent_of_the_mean_size": 42.1, "mean_absolute_difference_in_changes_between_members_as_percent_of_their_mean_size": 104.1}, "r²SCAN against HSE06": {"on_each_member's_sign": {"agree": 2, "disagree": 0}, "on_each_pair's_order": {"agree": 1, "disagree": 0}, "mean_difference": -0.215, "mean_absolute_difference_as_percent_of_the_mean_size": 21.8, "mean_absolute_difference_in_changes_between_members_as_percent_of_their_mean_size": 38.8}}}, {"quantity": "the level +1/0 with the passivant, in eV over the valence edge of Si₀.₅Ge₀.₅", "methods_and_checks": ["Plane-wave PAW DFT, with waves that fade out about a cutoff of 510 eV and end at 561, the one k-point (¼, ¼, ¼) and 0.01 eV of Gaussian smearing. The meta-GGA r²SCAN and the screened hybrid HSE06 each relaxed all the atoms, at a fixed lattice. The learned potential PET-MAD proposed the forms. Each defect is in its lowest held charge, and a group such as OH is whole unless a note says otherwise. A layer's band edges are calculated apart, in the same functional on a k-mesh, and lined up by the potential at its inner atoms. They are the bulk material's, and lack a thin layer's confinement, though a monolayer's are those of the lone sheet. A crystal's have r²SCAN's shift from spin–orbit coupling, which nothing else has, and a glass's lie in the tails of its bands. Against 10 measured activation energies of H₂'s reaction with dangling bonds and of the H's loss, with zero-point terms, HSE06 was 0.35 eV off on average (16% of their size). That missed our marks, but beat predicting no change between like cases. The others' mean misses were: HISS 0.36 eV (17%), r²SCAN 0.39 eV (18%). At the Si and Ge of a channel, its barriers counted from H₂ in the gas were on average 0.33 eV too low (21%), and its energies to free an H atom 0.48 eV too high (18%). Some of the measured barriers count from H₂ dissolved in the oxide, which could move that first error by 0.1 eV (6%) either way. Those are all in Si, SiGe, SiC or SiO₂, and no other material's, passivant's or step's energy was checked. r²SCAN's anharmonic X–H stretches were on average 2.6% from 12 measured ones, some of them on free surfaces. That failed our check, as it did no better between like cases than predicting no change. Against 10 measured levels of dangling bonds at Si and SiC under SiO₂, HSE06 was 0.58 eV off on average (28% of the gap). That failed our check, as it did no better between like cases than predicting no change. On Si its +1/0 levels were on average 0.31 eV too low (28%), and its 0/−1 levels 0.13 eV too high (12%). On SiC those of a C adatom over a second-layer C, which may not be the measured centre, were 2.01 eV too high (62%). Against 46 measured levels of main-group defects in bulk crystals, placed in the middle of such stacks' channels, HSE06 gave a value for 43, and was 0.13 eV off on average (7% of the gap). That missed our marks, but beat predicting no change between like cases. Against 24 measured levels of transition metals placed likewise, HSE06 was 0.18 eV off on average (13% of the gap). That passed our check. Against 9 measured levels in insulators, which are less surely assigned, HSE06 gave a value for 7, and was 0.54 eV off on average (8% of the insulator's calculated gap), mostly too low. That missed our marks, but beat predicting no change between like cases. Against 36 measured valence offsets at insulators, HSE06 was 0.73 eV off on average (36% of their size), mostly too low. That missed our marks, but beat predicting no change between like cases. HSE06's isotropic hyperfine couplings were a median of 22% from 9 measured ones. That missed our marks, but beat predicting no change between like cases. For SiO₂ on relaxed Si₀.₅Ge₀.₅(001), the HSE06 barrier for electrons from Si₀.₅Ge₀.₅ into amorphous SiO₂, as a mean over its interfaces, is 0.82 eV (27%) under one laboratory's measurement. "], "members": [{"member": "2 H", "note": "In HSE06 these two charges are never the lowest together. In HSE06's charge +2 the passivant has left the defect's own atoms, and bonds to O168 and O180.", "HSE06": -2.32, "HISS": -2.3, "TASK": -3.14, "r²SCAN": -2.58}, {"member": "F", "note": "In HSE06 these two charges are never the lowest together. In HSE06's charge −1 the passivant has left the defect's own atoms, and bonds to Si12.", "HSE06": 0.5, "HISS": 0.7, "TASK": 0.18, "r²SCAN": 0.18}, {"member": "H", "note": "In HSE06 these two charges are never the lowest together. In HSE06's charge −1 the passivant has left the defect's own atoms, and bonds to Si12.", "HSE06": 0.56, "HISS": 0.67, "TASK": 0.33, "r²SCAN": 0.29}], "agreement": {"margin": 0.05, "HISS against HSE06": {"on_each_member's_sign": {"agree": 3, "disagree": 0}, "on_each_pair's_order": {"agree": 2, "disagree": 0, "too_close_to_tell": 1}, "mean_difference": 0.11, "mean_absolute_difference_as_percent_of_the_mean_size": 9.8, "mean_absolute_difference_in_changes_between_members_as_percent_of_their_mean_size": 6.2}, "TASK against HSE06": {"on_each_member's_sign": {"agree": 3, "disagree": 0}, "on_each_pair's_order": {"agree": 3, "disagree": 0}, "mean_difference": -0.457, "mean_absolute_difference_as_percent_of_the_mean_size": 40.5, "mean_absolute_difference_in_changes_between_members_as_percent_of_their_mean_size": 20.5}, "r²SCAN against HSE06": {"on_each_member's_sign": {"agree": 3, "disagree": 0}, "on_each_pair's_order": {"agree": 3, "disagree": 0}, "mean_difference": -0.283, "mean_absolute_difference_as_percent_of_the_mean_size": 25.1, "mean_absolute_difference_in_changes_between_members_as_percent_of_their_mean_size": 2.1}}}, {"quantity": "the level +1/−1 with the passivant, in eV over the valence edge of Si₀.₅Ge₀.₅", "methods_and_checks": ["Plane-wave PAW DFT, with waves that fade out about a cutoff of 510 eV and end at 561, the one k-point (¼, ¼, ¼) and 0.01 eV of Gaussian smearing. The meta-GGA r²SCAN and the screened hybrid HSE06 each relaxed all the atoms, at a fixed lattice. The learned potential PET-MAD proposed the forms. Each defect is in its lowest held charge, and a group such as OH is whole unless a note says otherwise. A layer's band edges are calculated apart, in the same functional on a k-mesh, and lined up by the potential at its inner atoms. They are the bulk material's, and lack a thin layer's confinement, though a monolayer's are those of the lone sheet. A crystal's have r²SCAN's shift from spin–orbit coupling, which nothing else has, and a glass's lie in the tails of its bands. Against 10 measured activation energies of H₂'s reaction with dangling bonds and of the H's loss, with zero-point terms, HSE06 was 0.35 eV off on average (16% of their size). That missed our marks, but beat predicting no change between like cases. The others' mean misses were: HISS 0.36 eV (17%), r²SCAN 0.39 eV (18%). At the Si and Ge of a channel, its barriers counted from H₂ in the gas were on average 0.33 eV too low (21%), and its energies to free an H atom 0.48 eV too high (18%). Some of the measured barriers count from H₂ dissolved in the oxide, which could move that first error by 0.1 eV (6%) either way. Those are all in Si, SiGe, SiC or SiO₂, and no other material's, passivant's or step's energy was checked. r²SCAN's anharmonic X–H stretches were on average 2.6% from 12 measured ones, some of them on free surfaces. That failed our check, as it did no better between like cases than predicting no change. Against 10 measured levels of dangling bonds at Si and SiC under SiO₂, HSE06 was 0.58 eV off on average (28% of the gap). That failed our check, as it did no better between like cases than predicting no change. On Si its +1/0 levels were on average 0.31 eV too low (28%), and its 0/−1 levels 0.13 eV too high (12%). On SiC those of a C adatom over a second-layer C, which may not be the measured centre, were 2.01 eV too high (62%). Against 46 measured levels of main-group defects in bulk crystals, placed in the middle of such stacks' channels, HSE06 gave a value for 43, and was 0.13 eV off on average (7% of the gap). That missed our marks, but beat predicting no change between like cases. Against 24 measured levels of transition metals placed likewise, HSE06 was 0.18 eV off on average (13% of the gap). That passed our check. Against 9 measured levels in insulators, which are less surely assigned, HSE06 gave a value for 7, and was 0.54 eV off on average (8% of the insulator's calculated gap), mostly too low. That missed our marks, but beat predicting no change between like cases. Against 36 measured valence offsets at insulators, HSE06 was 0.73 eV off on average (36% of their size), mostly too low. That missed our marks, but beat predicting no change between like cases. HSE06's isotropic hyperfine couplings were a median of 22% from 9 measured ones. That missed our marks, but beat predicting no change between like cases. For SiO₂ on relaxed Si₀.₅Ge₀.₅(001), the HSE06 barrier for electrons from Si₀.₅Ge₀.₅ into amorphous SiO₂, as a mean over its interfaces, is 0.82 eV (27%) under one laboratory's measurement. "], "members": [{"member": "F", "note": "In HSE06's charge −1 the passivant has left the defect's own atoms, and bonds to Si12.", "HSE06": 0.39, "HISS": 0.65, "TASK": 0.18, "r²SCAN": 0.15}, {"member": "H", "note": "In HSE06's charge −1 the passivant has left the defect's own atoms, and bonds to Si12.", "HSE06": 0.53, "HISS": 0.77, "TASK": 0.38, "r²SCAN": 0.31}], "agreement": {"margin": 0.05, "HISS against HSE06": {"on_each_member's_sign": {"agree": 2, "disagree": 0}, "on_each_pair's_order": {"agree": 1, "disagree": 0}, "mean_difference": 0.25, "mean_absolute_difference_as_percent_of_the_mean_size": 54.3, "mean_absolute_difference_in_changes_between_members_as_percent_of_their_mean_size": 14.3}, "TASK against HSE06": {"on_each_member's_sign": {"agree": 2, "disagree": 0}, "on_each_pair's_order": {"agree": 1, "disagree": 0}, "mean_difference": -0.18, "mean_absolute_difference_as_percent_of_the_mean_size": 39.1, "mean_absolute_difference_in_changes_between_members_as_percent_of_their_mean_size": 42.9}, "r²SCAN against HSE06": {"on_each_member's_sign": {"agree": 2, "disagree": 0}, "on_each_pair's_order": {"agree": 1, "disagree": 0}, "mean_difference": -0.23, "mean_absolute_difference_as_percent_of_the_mean_size": 50.0, "mean_absolute_difference_in_changes_between_members_as_percent_of_their_mean_size": 14.3}}}, {"quantity": "the level 0/−1 with the passivant, in eV over the valence edge of Si₀.₅Ge₀.₅", "methods_and_checks": ["Plane-wave PAW DFT, with waves that fade out about a cutoff of 510 eV and end at 561, the one k-point (¼, ¼, ¼) and 0.01 eV of Gaussian smearing. The meta-GGA r²SCAN and the screened hybrid HSE06 each relaxed all the atoms, at a fixed lattice. The learned potential PET-MAD proposed the forms. Each defect is in its lowest held charge, and a group such as OH is whole unless a note says otherwise. A layer's band edges are calculated apart, in the same functional on a k-mesh, and lined up by the potential at its inner atoms. They are the bulk material's, and lack a thin layer's confinement, though a monolayer's are those of the lone sheet. A crystal's have r²SCAN's shift from spin–orbit coupling, which nothing else has, and a glass's lie in the tails of its bands. Against 10 measured activation energies of H₂'s reaction with dangling bonds and of the H's loss, with zero-point terms, HSE06 was 0.35 eV off on average (16% of their size). That missed our marks, but beat predicting no change between like cases. The others' mean misses were: HISS 0.36 eV (17%), r²SCAN 0.39 eV (18%). At the Si and Ge of a channel, its barriers counted from H₂ in the gas were on average 0.33 eV too low (21%), and its energies to free an H atom 0.48 eV too high (18%). Some of the measured barriers count from H₂ dissolved in the oxide, which could move that first error by 0.1 eV (6%) either way. Those are all in Si, SiGe, SiC or SiO₂, and no other material's, passivant's or step's energy was checked. r²SCAN's anharmonic X–H stretches were on average 2.6% from 12 measured ones, some of them on free surfaces. That failed our check, as it did no better between like cases than predicting no change. Against 10 measured levels of dangling bonds at Si and SiC under SiO₂, HSE06 was 0.58 eV off on average (28% of the gap). That failed our check, as it did no better between like cases than predicting no change. On Si its +1/0 levels were on average 0.31 eV too low (28%), and its 0/−1 levels 0.13 eV too high (12%). On SiC those of a C adatom over a second-layer C, which may not be the measured centre, were 2.01 eV too high (62%). Against 46 measured levels of main-group defects in bulk crystals, placed in the middle of such stacks' channels, HSE06 gave a value for 43, and was 0.13 eV off on average (7% of the gap). That missed our marks, but beat predicting no change between like cases. Against 24 measured levels of transition metals placed likewise, HSE06 was 0.18 eV off on average (13% of the gap). That passed our check. Against 9 measured levels in insulators, which are less surely assigned, HSE06 gave a value for 7, and was 0.54 eV off on average (8% of the insulator's calculated gap), mostly too low. That missed our marks, but beat predicting no change between like cases. Against 36 measured valence offsets at insulators, HSE06 was 0.73 eV off on average (36% of their size), mostly too low. That missed our marks, but beat predicting no change between like cases. HSE06's isotropic hyperfine couplings were a median of 22% from 9 measured ones. That missed our marks, but beat predicting no change between like cases. For SiO₂ on relaxed Si₀.₅Ge₀.₅(001), the HSE06 barrier for electrons from Si₀.₅Ge₀.₅ into amorphous SiO₂, as a mean over its interfaces, is 0.82 eV (27%) under one laboratory's measurement. "], "members": [{"member": "F", "note": "In HSE06 these two charges are never the lowest together. In HSE06's charge −1 the passivant has left the defect's own atoms, and bonds to Si12.", "HSE06": 0.27, "HISS": 0.61, "TASK": 0.18, "r²SCAN": 0.12}, {"member": "H", "note": "In HSE06 these two charges are never the lowest together. In HSE06's charge −1 the passivant has left the defect's own atoms, and bonds to Si12.", "HSE06": 0.5, "HISS": 0.86, "TASK": 0.44, "r²SCAN": 0.32}], "agreement": {"margin": 0.05, "HISS against HSE06": {"on_each_member's_sign": {"agree": 2, "disagree": 0}, "on_each_pair's_order": {"agree": 1, "disagree": 0}, "mean_difference": 0.35, "mean_absolute_difference_as_percent_of_the_mean_size": 90.9, "mean_absolute_difference_in_changes_between_members_as_percent_of_their_mean_size": 8.7}, "TASK against HSE06": {"on_each_member's_sign": {"agree": 2, "disagree": 0}, "on_each_pair's_order": {"agree": 1, "disagree": 0}, "mean_difference": -0.075, "mean_absolute_difference_as_percent_of_the_mean_size": 19.5, "mean_absolute_difference_in_changes_between_members_as_percent_of_their_mean_size": 13.0}, "r²SCAN against HSE06": {"on_each_member's_sign": {"agree": 2, "disagree": 0}, "on_each_pair's_order": {"agree": 1, "disagree": 0}, "mean_difference": -0.165, "mean_absolute_difference_as_percent_of_the_mean_size": 42.9, "mean_absolute_difference_in_changes_between_members_as_percent_of_their_mean_size": 13.0}}}]}